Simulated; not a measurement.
{"formula": "Ca4Mn2O7", "space_group": "Cmce", "property": "surface energy and band edges", "of": {"face": "(2 0 1)", "termination": "CaO, with 2 O at 1.22 Å, Ca at 1.33 Å, Mn at 1.62 Å and O at 2.27 Å beneath it as cut"}, "method": {"name": "r²SCAN+U (U = 1.7 eV on Mn) on a slab, with HSE06 for the band edges that are marked so", "program": "dft", "known_error": "Magnets with a gap are untested, and on ten faces of other crystals ionisation energies were on average 0.8 eV too low in r²SCAN and 0.4 eV off in HSE06, and up to 1.7 and 1.1 too low. No slab in those tests had a U."}, "notes": ["The slab was started in the crystal's magnetic order, and no other was tried at the face.", "The band edges are the crystal's own, and leave out the face's states in the gap.", "The moments are sizes, for each element's outermost atoms, however deep those lie. Each is within a sphere whose radius is about 0.4 of its atom's shortest bond, so a change in that bond at the face changes the value by that alone.", "The cut isn't flat, but goes round some atoms.", "The cut breaks 19.4 Ca–O (2.30 to 2.58 Å) and 3.2 Mn–O (2.02 Å) bonds per nm², for the two new faces together.", "In the slab's middle, the orbitals that have a U started from the crystal's own filling. Near its faces they went on from a thinner slab's, which had started from that too. The free atoms were slightly shaken. The outer ions' other fillings weren't searched, and one may lie lower.", "The slab is bare and stoichiometric. A learned potential (PET-OMat) chose its cut and starting positions, from which r²SCAN+U relaxed it, with its middle held. A reconstruction may have been missed.", "The remaining notes are on the crystal's structure and ground state.", "In our tests on oxides, the gap in r²SCAN with a U missed measured ones by 0.5 eV on average, and was about as often too wide as too narrow.", "r²SCAN+U can choose the wrong magnetic order, or give one to a crystal that really has none."], "caution": "Some of these results are doubtful; see the notes after them.", "values": {"surface_energy_J_per_m2": 1.22, "ionisation_energy_eV": 3.63, "electron_affinity_eV": 1.29, "ionisation_energy_hse06_eV": 4.31, "electron_affinity_hse06_eV": 0.6, "gap_at_face_eV": 2.21, "empty_surface_states_below_conduction_bottom_eV": 0.13, "tensile_surface_stress_averaged_over_directions_N_per_m": 0.9, "outer_atoms_move_out_from_slab_middle_A": {"Ca": -0.15, "O": -0.22}, "moment_within_spheres_of_topmost_atoms_μB": {"Mn": 3.11}, "their_moment_within_spheres_in_the_crystal_μB": {"Mn": 3.06}}, "structure": {"cell": {"a": 12.224, "b": 5.266, "c": 10.055}, "sites": [["Ca", "16g", 0.1516, 0.2128, 0.1246], ["Mn", "8f", 0, 0.2297, 0.376], ["O", "4a", 0, 0, 0], ["O", "8f", 0, 0.0853, 0.6998], ["O", "16g", 0.1604, 0.2297, 0.3809]], "relaxed_in": "r²SCAN+U (U = 1.7 eV on Mn)", "starting_structure": "a calculated one from the Materials Project", "slab": {"atoms": 104, "thickness_A": 20.9, "surface_cell": {"a": 5.27, "b": 12.06, "gamma": 77.4}}}, "ground_state": {"method": "r²SCAN+U", "program": "dft", "energy_above_hull_meV_per_atom": 28, "magnetic_order": "antiferromagnetic"}, "notes_on_the_results": {"notes": ["The lowest of the face's empty states lies only 1.41 eV under the vacuum level, and so may reach well outside the face.", "In HSE06 the crystal and the slab may have their open shells in different states, so its band edges are less sure."]}, "run_times": {"this_property": ["The learned potential PET-OMat, first guess at the structure, which DFT may not use (26 atoms): 13 s on 4 vCPUs (Intel Xeon).", "The learned potential PET-OMat, screening and relaxations of candidate slabs, 4 runs: from 52 s (at most 96 atoms, 1 face) to 5.5 min (at most 200 atoms, 8 faces) on 16 vCPUs, summing to 12 min.", "r²SCAN+U relaxation in a fixed cell, 9 runs (spin-polarised): from 41 s (26 atoms, 48 k-points, 6 steps) to 4.3 min (78 atoms, 12 k-points, cell with vacuum, 7 steps) on 16 vCPUs, summing to 19 min.", "r²SCAN+U single point, 3 runs (26 atoms, spin-polarised): from 86 s (32 k-points) to 2.6 min (40 k-points) on 4 vCPUs (Intel Xeon), summing to 5.8 min.", "r²SCAN+U single point, 9 runs (spin-polarised, cell with vacuum): from 21 s (52 atoms, 6 k-points) to 3.9 min (78 atoms, 8 k-points) on 16 vCPUs, summing to 15 min.", "r²SCAN+U single point with band energies, 3 runs (spin-polarised, cell with vacuum): from 4.2 min (78 atoms, 16 k-points, bands at 29 k-points) to 5.6 min (78 atoms, 8 k-points, bands at 22 k-points) on 16 vCPUs, summing to 15 min.", "r²SCAN+U single point with band energies (26 atoms, 24 k-points, bands at 1 k-point, spin-polarised): 83 s on 4 vCPUs (Intel Xeon).", "HSE06 single point with band energies (26 atoms, 24 k-points, bands at 2 k-points, spin-polarised): 2.6 min on 16 vCPUs (Intel Xeon).", "HSE06 single point, 2 runs (52 atoms, 6 k-points, spin-polarised, cell with vacuum): 28 to 79 min each on 16 vCPUs.", "HSE06 single point (78 atoms, 3 k-points, spin-polarised, cell with vacuum): 76 min on 32 vCPUs (Intel Xeon).", "Together these used 87 vCPU-hours.", "These runs were for 3 cuts of its faces together."]}}